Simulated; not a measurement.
{"formula": "Ce4N2Se3", "space_group": "Pnma", "property": "relaxed structure and formation energy", "method": {"name": "r²SCAN", "program": "dft", "known_error": "On compounds other than oxides and halides in our tests, it missed measured formation enthalpies by 0.06 eV per atom and volumes by 1.6% on average. Its competing phases and elements may have used any of our builds. Put on one zero, their energies agreed within 0.13 meV per atom in nine of ten, but about one magnetic run in fifty ended in another state."}, "notes": ["A learned potential took the relaxation's first steps, and DFT finished it. No distortion of lower symmetry was looked for, except any that an order of spins or orbitals brings, so the crystal may be unstable against one.", "The hull is built from a list of measured and predicted phases of these elements, in the same method. Most of those were relaxed by a learned potential and then loosely by DFT, which in a few left the potential's cell as it was.", "A label such as Ce1 counts that element's sites, in the structure's order.", "The formation energy is relative to fcc Ce, N₂ molecules and trigonal Se.", "r²SCAN leaves the 4f electron of trivalent Ce at the Fermi level, which can make an insulator a metal. A partly filled 4f shell has several states in r²SCAN, and a calculation can end in one that is up to 0.1 eV per atom above the lowest.", "Beside the open 4f shell of trivalent Ce, Eu or Yb, the gap in r²SCAN usually opens at the 4f levels, and was 4 to 8 times too narrow in our tests on five oxides.", "r²SCAN can choose the wrong magnetic order, or give one to a crystal that really has none.", "The moment on Ce is the spin alone, without the orbital moment, which opposes the spin and is usually larger."], "caution": "Some of these results are doubtful; see the notes after them.", "values": {"formation_energy_eV_per_atom": -2.078, "energy_above_hull_meV_per_atom": 0, "cohesive_energy_eV_per_atom": 5.75, "band_gap_eV": 0.28, "gap_is_direct": true, "least_direct_gap_eV": 0.28, "density_g_per_cm3": 6.26, "volume_Å3_per_atom": 24.33, "magnetic_order": "ferromagnetic", "kind_of_order_is_decided_in_this_method": false, "net_moment_μB_per_formula_unit": 4.0, "dimensions_of_bonding": 3, "is_polar": false, "nearest_neighbours_Å": {"Ce–N": 2.28, "Ce–Se": 2.95}, "neighbours": {"Ce1": "2 N at 2.31 Å (79° apart), 4 Se (2 at 3.07 and 2 at 3.11 Å) and 8 Ce at 3.47 to 4.09 Å [CeN₂Se₄ trigonal prism]", "Ce2": "2 N at 2.32 Å (79° apart) and 4 Se (1 at 2.95, 1 at 3.00 and 2 at 3.29 Å) [distorted CeN₂Se₄ trigonal prism; 2 more Se at 4.09 Å]", "Ce3": "2 N at 2.28 and 2.36 Å (80° apart) and 5 Se at 3.18 to 3.38 Å", "N": "4 Ce at 2.28 to 2.36 Å", "Se1": "6 Ce at 2.95 to 3.27 Å", "Se2": "6 Ce at 3.07 to 3.38 Å"}, "lowest_mixture_of_other_formulas": [{"formula": "Ce3NSe3", "space_group": "Pnma", "share_of_atoms": 0.778, "formation_energy_eV_per_atom": -2.153, "structure_is_from": "the Materials Project"}, {"formula": "CeN", "space_group": "Fm-3m", "share_of_atoms": 0.222, "formation_energy_eV_per_atom": -1.7, "structure_is_from": "the Materials Project"}], "energy_above_that_mixture_meV_per_atom": -26}, "structure": {"cell": {"a": 7.034, "b": 11.407, "c": 10.917}, "sites": [["Ce", "4c", 0.0992, 0.25, 0.1649], ["Ce", "4c", 0.2112, 0.25, 0.5321], ["Ce", "8d", 0.1602, 0.0516, 0.8856], ["N", "8d", 0.0557, 0.6214, 0.9652], ["Se", "4c", 0.4215, 0.25, 0.7657], ["Se", "8d", 0.0634, 0.5816, 0.6371]], "relaxed_in": "r²SCAN", "before_relaxation": {"source": "a calculated one from the Materials Project", "space_group": "Pnma", "cell": {"a": 7.022, "b": 11.385, "c": 10.927}, "sites": [["Ce", "4c", 0.0978, 0.25, 0.1652], ["Ce", "4c", 0.2107, 0.25, 0.5322], ["Ce", "8d", 0.1611, 0.0524, 0.8862], ["N", "8d", 0.0566, 0.6215, 0.9653], ["Se", "4c", 0.4229, 0.25, 0.7651], ["Se", "8d", 0.0641, 0.5813, 0.6373]]}}, "notes_on_the_results": {"notes": ["Through their 2 N and 4 Se, Ce1 and Ce2 each share edges with 11 Ce, and corners with 4 Ce (Ce–Se–Ce 147 to 169°). Through its 2 N and 5 Se, Ce3 shares edges with 12 Ce, and corners with 7 Ce.", "Another structure of this formula, one from the Materials Project in space group C2/c, lies 1 meV per atom below the crystal, which counts as a tie, and has nearly the same volume.", "The relaxed crystal is itself among the listed phases, one from the Materials Project, and the Materials Project or the COD lists a sample in its space group.", "The magnetic order is undecided, since the lowest states are too close to rank with confidence.", "The band gap is direct, at Γ. Both edges of the gap belong to the majority spin. The valence bands are as high at the zone-boundary point k = (0, 0.5, 0), to within 0.01 eV. Here k is in the reciprocal axes of the conventional cell."]}, "run_times": {"relaxation_and_ground_state": ["The learned potential PET-MAD, first guess at the structure, which DFT may not use (36 atoms): 19 s on 4 vCPUs (AMD EPYC).", "r²SCAN single point, 66 runs (spin-polarised): from 4.1 min to 87 min (both of those: 36 atoms, 16 k-points, light settings) on 16 vCPUs, summing to 33 h.", "r²SCAN single point, 7 runs (spin-polarised): from 17 min (36 atoms, 48 k-points) to 3.2 h (72 atoms, 24 k-points) on 32 vCPUs (Intel Xeon), summing to 8.3 h.", "r²SCAN relaxation, with its SCF unconverged (36 atoms, 54 k-points, spin-polarised): 15 min on 16 vCPUs (Intel Xeon).", "r²SCAN relaxation (36 atoms, 54 k-points, spin-polarised, 8 steps): 84 min on 32 vCPUs (Intel Xeon).", "r²SCAN single point (36 atoms, 16 k-points, light settings): 41 s on 4 vCPUs (Intel Xeon).", "r²SCAN single point, 22 runs (36 atoms, 16 k-points, spin-polarised, light settings): 27 s to 2.5 min each on 16 vCPUs, summing to 37 min.", "r²SCAN single point, with its SCF unconverged, 17 runs (spin-polarised): from 4.6 min (36 atoms, 16 k-points, light settings) to 64 min (72 atoms, 24 k-points) on 16 vCPUs, summing to 4.3 h.", "r²SCAN single point, stopped by an error, 2 runs (36 atoms, spin-polarised): 14 min (16 k-points, light settings) and 20 min (48 k-points) on 16 vCPUs (Intel Xeon).", "r²SCAN single point with band energies, with its SCF unconverged, 2 runs (36 atoms, 48 k-points, spin-polarised): 13 min (bands at 55 k-points) and 17 min (bands at 30 k-points) on 16 vCPUs (Intel Xeon).", "r²SCAN single point with band energies, 2 runs (36 atoms, 48 k-points, spin-polarised): 12 min (bands at 30 k-points) and 20 min (bands at 55 k-points) on 32 vCPUs.", "Together these used 955 vCPU-hours."]}}